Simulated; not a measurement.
{"material": "amorphous Si₀.₆Ta₀.₄O₁.₆N₀.₄ on monolayer WS₂", "family": "amorphous insulators on monolayer channels", "design": {"channel": "WS2", "host": "Si", "guest": "Ta", "share": 0.4, "nitrogen": 0.2}, "what": "one cell of amorphous Si₀.₆Ta₀.₄O₁.₆N₀.₄", "formula": "Ta14N14O56Si21", "method": "Quenched from the melt with the learned potential PET-MAD, which also gave the vibrations, and relaxed with its cell in r²SCAN (our DFT code). The gap with vibrations is from one snapshot, so its difference from the gap at rest is noisy. A gap is at Γ. It passes over one filled level for every 20 anions, and up to as many empty ones that are spread over fewer than ten atoms. The optical permittivity is from r²SCAN in VASP.", "check_against_measurements": {"summary": "This method failed its check, against 20 barriers for holes by photoemission on MoS₂ and WS₂ of one or more layers. A change of insulator was 1.31 eV off (root mean square), where 0.5 was allowed and predicting no change gives 1.28. The values were 1.0 eV off, and the worst, one each of TiO₂ and ZnO, 2.5 eV. Three changes of channel on silica were 0.95 eV off, against 0.57. Six conduction edges by internal photoemission were from 0.4 eV too low to 1.4 eV too high. These figures are from before hydrogen was tethered to the anions in the melt. The channel's gap, which the barrier for electrons subtracts, is unchecked, as are the density, the permittivity and the bonds.", "properties": {}}, "caveats": ["By our own rule, a cell is partly crystallised if its cations' strongest Bragg peak is over half a perfect crystal's. Glassy ones have 0.15 to 0.4 of it, and some lie between.", "The hybrid's gaps of these glasses can miss those of real films by about 2 eV either way. Silica's is 9.9 eV against a measured 8.9 (Afanas'ev and Stesmans, 2000)."], "quench_ps": 13.8, "partly_crystallised": false, "density_g_cm3": 4.459, "optical_permittivity_zz": 3.226, "gap_ev": {"r2scan": 3.859, "hse06": 4.826, "dielectric_dependent_pbe0": 6.112, "dielectric_dependent_pbe0_with_vibrations": 5.582}, "cations": {"Si": {"anions_around": 4.0, "median_bond_angstrom": 1.631}, "Ta": {"anions_around": 4.714, "median_bond_angstrom": 1.914}}, "largest_force_left_ev_angstrom": 0.055, "structure_from_learned_potential": {"lattice_angstrom": [[11.573, 0.0, 0.0], [0.0, 11.573, 0.0], [0.0, 0.0, 11.573]], "sites_fractional": [["Si", 0.6474, 0.9544, 0.9556], ["O", 0.8976, 0.5869, 0.7276], ["O", 0.4112, 0.1244, 0.2084], ["Si", 0.9169, 0.5093, 0.3923], ["O", 0.3085, 0.8728, 0.8291], ["O", 0.3313, 0.3268, 0.5478], ["O", 0.9502, 0.7914, 0.0923], ["O", 0.7251, 0.9621, 0.8367], ["O", 0.35, 0.8218, 0.039], ["O", 0.0823, 0.4134, 0.931], ["O", 0.6344, 0.4953, 0.1601], ["O", 0.2918, 0.9323, 0.2282], ["O", 0.238, 0.5535, 0.3799], ["N", 0.3145, 0.6679, 0.6503], ["Ta", 0.4014, 0.766, 0.7431], ["Si", 0.0789, 0.118, 0.2973], ["Ta", 0.7694, 0.4026, 0.1858], ["O", 0.8862, 0.59, 0.5006], ["Si", 0.826, 0.5792, 0.8463], ["Ta", 0.8281, 0.8758, 0.157], ["N", 0.2905, 0.2866, 0.079], ["Si", 0.8876, 0.2532, 0.4064], ["Si", 0.3657, 0.931, 0.9456], ["O", 0.4919, 0.4236, 0.6832], ["O", 0.4885, 0.4869, 0.469], ["O", 0.8036, 0.2897, 0.714], ["O", 0.9136, 0.6231, 0.9479], ["Ta", 0.343, 0.4357, 0.4263], ["N", 0.0838, 0.9624, 0.3082], ["N", 0.1723, 0.503, 0.1544], ["O", 0.647, 0.005, 0.6012], ["O", 0.1258, 0.908, 0.6024], ["Si", 0.7182, 0.2883, 0.603], ["Si", 0.3002, 0.425, 0.1432], ["O", 0.2489, 0.8078, 0.4062], ["Ta", 0.7683, 0.9433, 0.6837], ["O", 0.0206, 0.5698, 0.3193], ["N", 0.3016, 0.0643, 0.9526], ["N", 0.3385, 0.3566, 0.2806], ["Ta", 0.0426, 0.5159, 0.0293], ["Si", 0.5698, 0.4872, 0.5866], ["O", 0.567, 0.8441, 0.4553], ["Si", 0.0415, 0.9384, 0.7102], ["Si", 0.7796, 0.3148, 0.8488], ["Ta", 0.5832, 0.7839, 0.3066], ["Ta", 0.484, 0.9697, 0.5446], ["O", 0.1554, 0.7309, 0.2337], ["Si", 0.3516, 0.2079, 0.9614], ["N", 0.7771, 0.7844, 0.6492], ["O", 0.5163, 0.9139, 0.2264], ["Ta", 0.4325, 0.2644, 0.6749], ["Ta", 0.2283, 0.7827, 0.5632], ["Si", 0.6648, 0.7093, 0.7053], ["Si", 0.1559, 0.0379, 0.9172], ["O", 0.7329, 0.7635, 0.2452], ["O", 0.7886, 0.2223, 0.5028], ["O", 0.4095, 0.5075, 0.1131], ["O", 0.422, 0.021, 0.4029], ["O", 0.594, 0.2341, 0.6378], ["N", 0.4997, 0.6481, 0.2913], ["O", 0.1269, 0.6551, 0.9653], ["O", 0.5644, 0.8052, 0.7168], ["O", 0.1225, 0.9096, 0.9719], ["N", 0.8339, 0.9599, 0.3025], ["O", 0.688, 0.418, 0.5588], ["N", 0.5129, 0.9014, 0.9407], ["O", 0.5496, 0.6879, 0.0771], ["O", 0.9353, 0.8255, 0.4931], ["Ta", 0.9353, 0.6986, 0.6099], ["N", 0.9847, 0.1407, 0.4113], ["O", 0.8159, 0.2776, 0.2856], ["O", 0.8034, 0.5042, 0.3121], ["O", 0.8855, 0.0142, 0.0711], ["O", 0.0929, 0.6814, 0.583], ["O", 0.921, 0.0013, 0.6522], ["O", 0.3602, 0.2568, 0.8251], ["O", 0.9511, 0.3782, 0.4324], ["O", 0.6585, 0.0805, 0.0113], ["O", 0.8636, 0.2466, 0.9345], ["O", 0.4829, 0.2101, 0.0043], ["O", 0.7128, 0.867, 0.0415], ["O", 0.421, 0.1116, 0.6239], ["O", 0.7857, 0.4505, 0.8772], ["Si", 0.3118, 0.2228, 0.2153], ["Si", 0.1498, 0.5937, 0.2724], ["O", 0.1175, 0.0305, 0.7824], ["N", 0.0814, 0.1439, 0.9731], ["O", 0.6498, 0.269, 0.8757], ["N", 0.9937, 0.817, 0.7812], ["Si", 0.6198, 0.2132, 0.0009], ["O", 0.9041, 0.4384, 0.1033], ["Si", 0.4101, 0.996, 0.2656], ["Si", 0.1901, 0.8582, 0.2881], ["Ta", 0.948, 0.1599, 0.0471], ["Si", 0.522, 0.5791, 0.1653], ["N", 0.3683, 0.8826, 0.6082], ["O", 0.7084, 0.6556, 0.8284], ["O", 0.2105, 0.1654, 0.2937], ["O", 0.6083, 0.6146, 0.6205], ["Si", 0.4707, 0.7613, 0.9917], ["O", 0.6867, 0.2839, 0.0995], ["O", 0.0149, 0.1893, 0.1953], ["Ta", 0.9463, 0.9654, 0.4113], ["Ta", 0.0298, 0.7787, 0.942], ["O", 0.4425, 0.6801, 0.8813]]}, "structure_after_r2scan": {"lattice_angstrom": [[11.577, 0.045, -0.046], [0.045, 11.359, 0.184], [-0.046, 0.184, 11.941]], "sites_fractional": [["Si", 0.6511, 0.9521, 0.9496], ["O", 0.9085, 0.5922, 0.725], ["O", 0.4067, 0.1215, 0.2048], ["Si", 0.9105, 0.5095, 0.3854], ["O", 0.3134, 0.8876, 0.8287], ["O", 0.3371, 0.3218, 0.5402], ["O", 0.9513, 0.7788, 0.107], ["O", 0.7208, 0.9592, 0.8311], ["O", 0.3547, 0.8241, 0.0369], ["O", 0.0826, 0.4098, 0.9452], ["O", 0.6227, 0.4813, 0.1645], ["O", 0.2948, 0.9246, 0.2425], ["O", 0.2376, 0.5449, 0.3796], ["N", 0.2916, 0.6778, 0.6773], ["Ta", 0.3969, 0.7706, 0.7501], ["Si", 0.0682, 0.1229, 0.2864], ["Ta", 0.7662, 0.3999, 0.1862], ["O", 0.8727, 0.5893, 0.4895], ["Si", 0.8381, 0.579, 0.8417], ["Ta", 0.8264, 0.8703, 0.1532], ["N", 0.2957, 0.2944, 0.0745], ["Si", 0.8765, 0.2503, 0.4076], ["Si", 0.3707, 0.9366, 0.945], ["O", 0.4924, 0.4224, 0.6683], ["O", 0.4907, 0.4895, 0.4594], ["O", 0.8068, 0.2918, 0.7064], ["O", 0.9145, 0.6252, 0.9462], ["Ta", 0.3482, 0.4274, 0.4178], ["N", 0.0766, 0.9638, 0.299], ["N", 0.1675, 0.5021, 0.1608], ["O", 0.6504, 0.0006, 0.5971], ["O", 0.1207, 0.9124, 0.6336], ["Si", 0.7191, 0.2813, 0.6018], ["Si", 0.2986, 0.43, 0.1424], ["O", 0.2246, 0.8143, 0.4224], ["Ta", 0.7714, 0.943, 0.6859], ["O", 0.0202, 0.5701, 0.3248], ["N", 0.3089, 0.0723, 0.9572], ["N", 0.3407, 0.3532, 0.2744], ["Ta", 0.0404, 0.5164, 0.0341], ["Si", 0.5718, 0.4849, 0.5735], ["O", 0.567, 0.8378, 0.4535], ["Si", 0.0363, 0.9521, 0.7354], ["Si", 0.7906, 0.3098, 0.8387], ["Ta", 0.5875, 0.7819, 0.3078], ["Ta", 0.489, 0.9653, 0.5398], ["O", 0.159, 0.7305, 0.2421], ["Si", 0.3614, 0.2169, 0.9617], ["N", 0.7794, 0.7817, 0.6517], ["O", 0.5195, 0.9152, 0.2291], ["Ta", 0.4364, 0.2598, 0.6736], ["Ta", 0.2172, 0.7931, 0.5795], ["Si", 0.6659, 0.7015, 0.7013], ["Si", 0.1603, 0.0459, 0.9312], ["O", 0.7323, 0.7568, 0.2404], ["O", 0.7879, 0.2094, 0.5079], ["O", 0.4023, 0.5197, 0.1137], ["O", 0.4272, 0.0235, 0.4015], ["O", 0.5984, 0.2276, 0.6471], ["N", 0.5003, 0.6493, 0.2859], ["O", 0.1272, 0.6552, 0.9723], ["O", 0.5621, 0.7939, 0.7144], ["O", 0.1337, 0.913, 0.9855], ["N", 0.8244, 0.9605, 0.2898], ["O", 0.6855, 0.4083, 0.5445], ["N", 0.5166, 0.9013, 0.9375], ["O", 0.5542, 0.6853, 0.0741], ["O", 0.9257, 0.8388, 0.4972], ["Ta", 0.9258, 0.6921, 0.5946], ["N", 0.978, 0.1401, 0.4017], ["O", 0.7945, 0.2775, 0.2966], ["O", 0.8033, 0.5102, 0.3003], ["O", 0.8943, 0.0068, 0.066], ["O", 0.0826, 0.6844, 0.5763], ["O", 0.9195, 0.0133, 0.6707], ["O", 0.373, 0.2574, 0.8241], ["O", 0.9398, 0.376, 0.4314], ["O", 0.6616, 0.08, 0.0008], ["O", 0.8734, 0.2243, 0.9115], ["O", 0.4928, 0.2253, 0.0066], ["O", 0.719, 0.8619, 0.0339], ["O", 0.4255, 0.1083, 0.6189], ["O", 0.8135, 0.443, 0.8707], ["Si", 0.3087, 0.223, 0.2065], ["Si", 0.1484, 0.5902, 0.2754], ["O", 0.113, 0.047, 0.8018], ["N", 0.0907, 0.147, 0.9986], ["O", 0.6581, 0.2767, 0.8713], ["N", 0.9871, 0.8369, 0.8131], ["Si", 0.6295, 0.2177, 0.9933], ["O", 0.902, 0.4373, 0.1074], ["Si", 0.4116, 0.9941, 0.2696], ["Si", 0.1862, 0.8579, 0.2973], ["Ta", 0.9461, 0.1601, 0.0448], ["Si", 0.5197, 0.5801, 0.165], ["N", 0.3707, 0.879, 0.6042], ["O", 0.7115, 0.6413, 0.8197], ["O", 0.1992, 0.1691, 0.2755], ["O", 0.6185, 0.6093, 0.6115], ["Si", 0.4728, 0.7598, 0.99], ["O", 0.7091, 0.2783, 0.0865], ["O", 0.9912, 0.1973, 0.1944], ["Ta", 0.9383, 0.9668, 0.3951], ["Ta", 0.032, 0.7866, 0.96], ["O", 0.4411, 0.6802, 0.8845]]}, "run_times": ["r²SCAN and HSE06 on the channel in our DFT code, 2 runs (3 to 12 atoms): 22 to 28 s each on 16 vCPUs (AMD EPYC, Intel Xeon).", "melt, quench and vibrations of the glass with PET-MAD, 6 runs (105 atoms): 845 to 952 s each on 4 vCPUs (Intel Xeon).", "r²SCAN relaxation of the glass in our DFT code, 6 runs (105 atoms): 141 to 367 s each on 16 vCPUs (AMD EPYC, Intel Xeon).", "levels of the glass in our DFT code, once with HSE06 and twice with dielectric-dependent PBE0, 6 runs (105 atoms): 187 to 433 s each on 16 vCPUs (AMD EPYC, Intel Xeon).", "melt and quench of the film with PET-MAD, 16 runs (132 atoms): 909 to 2,405 s each on 4 vCPUs (AMD EPYC, Intel Xeon).", "relaxation of the sheet on the film with PET-MAD and D3, 16 runs (168 atoms): 237 to 1,228 s each on 4 vCPUs (AMD EPYC, Intel Xeon).", "r²SCAN+rVV10 relaxation of the stack in our DFT code, 16 runs (168 atoms): 63 to 163 s each on 16 vCPUs (AMD EPYC, Intel Xeon)."]}